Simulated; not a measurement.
{"formula": "TaO2Br", "space_group": "Cmcm", "property": "refractive index and optical absorption", "method": {"name": "r²SCAN+rVV10 by independent particles, moved to HSE06's gap, without excitons, local fields, phonons or spin–orbit coupling", "program": "dft", "known_error": "In our tests on 54 crystals with direct gaps over 1.2 eV, it missed the refractive index measured below the gap by 3% on average, while Abbe numbers were about a quarter too high, and absorption near the edge was often only half the measured."}, "notes": ["Local fields would lower the index and the absorption most for light polarised perpendicular to its layers. In our tests on four layered semiconductors, that index less the one within the layers was 0.2 to 0.6 too high, so a large birefringence may be half the real one, and a small one many times too small or of the wrong sign.", "The onsets share the error of HSE06's gap. In our tests on 25 oxides of early transition metals to which it gave 2 to 4 eV, HSE06 missed the measured gap, mostly an edge of absorption, by 0.4 eV on average, and was usually too wide.", "Coordinates of k are in the reciprocal axes of the conventional cell.", "The remaining notes are on the crystal's structure and ground state.", "The gap in r²SCAN+rVV10 is typically 20 to 30% too narrow, by our tests."], "caution": "Some of these results are doubtful; see the notes after them.", "structure": {"cell": {"a": 3.818, "b": 19.375, "c": 3.698}, "sites": [["Ta", "4c", 0, 0.0733, 0.25], ["O", "4c", 0, 0.5825, 0.25], ["O", "4c", 0, 0.967, 0.25], ["Br", "4c", 0, 0.821, 0.25]], "relaxed_in": "r²SCAN+rVV10", "starting_structure": "a calculated one from the Open Quantum Materials Database"}, "values": {"refractive_index_at_long_wavelengths": 2.22, "electronic_permittivity": 4.95, "refractive_index_at_589_nm": 2.32, "refractive_index_at_589_nm_by_polarisation": {"along a": 2.4, "along b": 2.25, "along c": 2.32}, "birefringence_at_long_wavelengths": 0.112, "birefringence_at_589_nm": 0.144, "abbe_number": 15, "onset_of_direct_absorption_at_1_per_μm_eV": 3.21, "onset_above_band_gap_eV": 0.41, "onset_of_direct_absorption_at_10_per_μm_eV": 3.38, "direct_absorption_at_589_nm_per_μm": 0, "efficiency_of_an_ideal_solar_cell_0.5_μm_thick_by_direct_absorption_percent": 3.0}, "ground_state": {"method": "r²SCAN+rVV10", "program": "dft", "energy_above_hull_meV_per_atom": 0, "magnetic_order": "none"}, "notes_on_the_results": {"notes": ["Every transition is moved up by 0.77 eV, which makes the least direct gap 2.84 eV, as in HSE06. The band gap in HSE06 is 2.80 eV, and without phonons nothing is absorbed between the two.", "The transition across r²SCAN+rVV10's least direct gap, at the zone-boundary point k = (0, 1, 0), is weak: its Kane energy 2|p|²/m is 0.14 eV, as a mean over polarisations (0.00 along a, 0.00 along b and 0.41 along c). The first transition at that point whose mean Kane energy is 1 eV or more lies 1.08 eV higher.", "Direct absorption that is under 1 per μm, but can still matter in a thick piece, begins at the least direct gap of 2.84 eV.", "Some polarisation reaches 1 per μm at 3.18 eV, and at 3.36 eV all of them do, a spread of 0.18 eV. By axis, it is first reached at 3.36 eV along a, 3.22 eV along b and 3.18 eV along c.", "Up to 10 eV, the mean ε₂, smoothed by 0.1 eV, has peaks of 4.5 at 5.2 eV, 6.9 at 6.9 eV and 5.5 at 8.5 eV.", "Sunlight (AM1.5G) offers 3.1 mA/cm² above the band gap of 2.80 eV, of which a film 500 nm thick on a mirror, with no reflection at its front, absorbs 1.3. With only the radiative loss of a perfect absorber with that gap, a film's efficiency would be 3.0%.", "Spin–orbit coupling, which is left out, narrows the least direct gap by 0.09 eV, and may move the onsets by as much."]}, "run_times": {"this_property": ["HSE06 single point with band energies (8 atoms, 60 k-points, bands at 5 k-points): 11 s on 16 vCPUs (AMD EPYC).", "r²SCAN+rVV10 single point with independent-particle optics (8 atoms, 120 k-points, 60-point k-mesh for the optics, 71 bands, k·p interpolation between the k-points): 25 s on 4 vCPUs (AMD EPYC).", "r²SCAN+rVV10 single point with independent-particle optics (8 atoms, 120 k-points, 1 k-point for the optics, 23 empty bands): 12 s on 4 vCPUs (AMD EPYC).", "Together these used 5.4 vCPU-minutes."]}}